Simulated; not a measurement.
{"material": "ZrO2 with Te on 6.25% of the cation sites, stress-free", "series": ["ZrO2 with 2 X on cation sites, in a cell of 32 formula units, stress-free: the element X changes", "Fluorite oxides with 2 Te on cation sites, in a cell of 32 formula units, stress-free: the host changes", "ZrO2 with n Te on cation sites, in a cell of 32 formula units, stress-free: the number n changes"], "method": "Plane-wave PAW DFT in our DFT code, with static nuclei, in a neutral periodic cell of 32 formula units, Zr30Te2O64. Structures were searched with the learned potential PET-MAD, which also proposed the steps, and relaxed on r²SCAN+rVV10's forces at the k-point (¼, ¼, ¼). Values in r²SCAN, PBEsol and LDA are each relaxed again in that functional, on its own lattice, and HSE06's are single points on the r²SCAN+rVV10 structures. Energies, gaps and charges are taken on four k-points that include Γ, after a search for lower electronic states, which also tries spin in the main method, and in the others if the gap is narrow. A gap is between the last filled and the first empty level there, a defect's included. The smooth cutoff is centred at 570 eV, or 510 eV in HSE06. The cell's edges are free and its angles held, but for the monoclinic phase's own. The polar phase's long axis is a, its polar and spacer layers alternate along b, and its polar axis is c. Space groups are those of the pure oxides. Each phase was tested for a plateau by relaxing its atoms further, towards 0.001 eV/Å, and then its cell if they moved, and any fall of over 0.5 meV per formula unit was kept. The cations are in one fixed quasi-random arrangement. Coordinations are Hoppe's effective ones, with their weighted bond lengths. The search for the tetragonal phase leans against forms in which Hf and Zr lose their eighth bond, and of two searches for a sevenfold phase, one that keeps it whole is preferred to one that half collapses. Two cells' levels are lined up by the mean electrostatic potential at their O atoms. There is no vibrational, surface or interface energy.", "known_errors": ["The checks against measurements give mean differences, for r²SCAN+rVV10 unless another method is named. Our marks were set beforehand. A value's is in brackets, and changes between compositions or stresses have to be within 50% of their size, with 80% going the right way.", "The polar phase's lattice constants, against measured ones of HfO2 with Ce, Y or Zr and of ZrO2: 0.6% off on 16 values (mark 1%). This met our marks.", "The HSE06 gap, against a film of Hf0.5Zr0.5O2: 6% too high on 1 value (mark 10%). This met our marks.", "The tetragonal phase's energy over the monoclinic's at 0 K, against the heats of that change in hot HfO2 and ZrO2: 28% too high on 2 values (mark 30%); the change is 98% off. This missed our marks.", "Whether the dopants with which one lab found a high remanent polarisation (Y, La, Sr, Ba, Nd, Sm and Er) favour polar over monoclinic HfO2, at 6.25%, more than those with a low one (Al, Ga, In, Mg, Co and Ni): 42 of 42 pairs go the right way. This met our marks. The order within either group wasn't tested.", "Which way HfO2's phases move with more Y, Sr, Ba, Mg or Ce, against experiment: 5 of 6 go the right way. This met our marks. The wrong one is Mg's.", "Other dopants weren't checked, nor the effects of vacancies or strain.", "VASP's r²SCAN+rVV10 differs by 6% on 23 energies (of 36 meV per formula unit on average).", "In undoped crystals, on 33 energies (of 47 meV per formula unit on average), the differences from the RPA are 6% for r²SCAN+rVV10, 33% for r²SCAN, 13% for PBEsol, 35% for LDA and 50% for HSE06.", "A doped cell's stress-free phases are searched twice, the second time harder. So a lower form may remain.", "Another quasi-random arrangement of the dopants changed 84 energies between phases by 24% on average, and 28 meV per formula unit at most."], "energy_over_the_polar_phase_meV_per_formula_unit": {"monoclinic (P2₁/c)": {"r²SCAN+rVV10": -34.5, "r²SCAN": -51.9, "PBEsol": -53.3, "LDA": -40.2, "HSE06": -67.1, "methods_agree_on_the_sign": "yes"}, "antipolar orthorhombic (Pbca)": {"r²SCAN+rVV10": -2.0, "r²SCAN": 1.3, "PBEsol": -3.0, "LDA": -5.3, "HSE06": 3.4, "methods_agree_on_the_sign": "no"}, "tetragonal (P4₂/nmc)": {"r²SCAN+rVV10": 47.5, "r²SCAN": 48.5, "PBEsol": 43.0, "LDA": 28.3, "HSE06": 49.9, "methods_agree_on_the_sign": "yes"}}, "lowest_of_these": {"r²SCAN+rVV10": "monoclinic", "r²SCAN": "monoclinic", "PBEsol": "monoclinic", "LDA": "monoclinic", "HSE06": "monoclinic"}, "r²SCAN+rVV10_over_the_polar_phase_in_two_other_quasi_random_arrangements_searched_once_meV_per_formula_unit": [{"monoclinic": -31.8, "antipolar": 2.1, "tetragonal": 51.0}, {"monoclinic": -34.3, "antipolar": -3.4, "tetragonal": 46.6}], "changes": {"from": "ZrO2, stress-free", "the monoclinic (P2₁/c) phase's energy over the polar phase's, in meV per formula unit": {"r²SCAN+rVV10": -0.3, "r²SCAN": -1.5, "PBEsol": -0.6, "LDA": -0.7, "HSE06": -4.4, "methods_agree_on_the_sign": "too close to tell"}, "the antipolar orthorhombic (Pbca) phase's energy over the polar phase's, in meV per formula unit": {"r²SCAN+rVV10": 11.8, "r²SCAN": 11.3, "PBEsol": 8.2, "LDA": 7.9, "HSE06": 10.8, "methods_agree_on_the_sign": "yes"}, "the tetragonal (P4₂/nmc) phase's energy over the polar phase's, in meV per formula unit": {"r²SCAN+rVV10": 20.7, "r²SCAN": 18.1, "PBEsol": 17.0, "LDA": 18.2, "HSE06": 18.2, "methods_agree_on_the_sign": "yes"}, "the polar phase's gap, in eV": {"r²SCAN+rVV10": -0.86, "r²SCAN": -0.82, "PBEsol": -0.72, "LDA": -0.78, "HSE06": -1.09, "methods_agree_on_the_sign": "yes"}, "the polar phase's last filled and first empty levels, in eV": {"HSE06": [1.13, 0.04]}}, "phases": {"polar orthorhombic (Pca2₁)": {"search": "PET-MAD relaxed 51 starts, of which 51 kept this phase, and r²SCAN+rVV10 refined 2.", "r²SCAN+rVV10": {"a_b_c_A": [5.295, 5.076, 5.093], "volume_per_cation_site_A3": 34.22, "by_element": {"Te": {"coordination": 4.4, "bond_A": 2.051, "bader_charge_e": 2.48}, "Zr": {"coordination": 6.7, "bond_A": 2.149, "bader_charge_e": 2.69}, "O": {"coordination": 3.3, "bond_A": 2.143, "bader_charge_e": -1.34}}, "mean_anion_shifts_from_fluorite_A": {"tetragonal_along_a": 0.361, "polar_along_c": 0.28, "antipolar_along_c": 0.295}, "rms_shift_from_the_pure_phase_A": 0.09}, "r²SCAN": {"a_b_c_A": [5.311, 5.089, 5.108]}, "PBEsol": {"a_b_c_A": [5.279, 5.066, 5.081]}, "LDA": {"a_b_c_A": [5.235, 5.032, 5.041]}, "gap_eV": {"r²SCAN+rVV10": 3.54, "r²SCAN": 3.58, "PBEsol": 3.15, "LDA": 3.12, "HSE06": 4.43}}, "monoclinic (P2₁/c)": {"search": "PET-MAD relaxed 51 starts, of which 51 kept this phase, and r²SCAN+rVV10 refined 2.", "r²SCAN+rVV10": {"a_b_c_A": [5.334, 5.155, 5.229], "angles_deg": [90.0, 90.0, 99.1], "volume_per_cation_site_A3": 35.49, "by_element": {"Te": {"coordination": 3.9, "bond_A": 2.015, "bader_charge_e": 2.49}, "Zr": {"coordination": 6.7, "bond_A": 2.145, "bader_charge_e": 2.68}, "O": {"coordination": 3.4, "bond_A": 2.141, "bader_charge_e": -1.34}}}, "r²SCAN": {"a_b_c_A": [5.362, 5.176, 5.227], "angles_deg": [90.0, 90.0, 99.3]}, "PBEsol": {"a_b_c_A": [5.326, 5.148, 5.214], "angles_deg": [90.0, 90.0, 99.5]}, "LDA": {"a_b_c_A": [5.277, 5.109, 5.182], "angles_deg": [90.0, 90.0, 99.5]}, "gap_eV": {"r²SCAN+rVV10": 3.4, "r²SCAN": 3.48, "PBEsol": 3.0, "LDA": 2.94, "HSE06": 4.29}, "last_filled_and_first_empty_levels'_shifts_from_the_polar_phase_eV": {"HSE06": [-0.1, -0.25]}}, "antipolar orthorhombic (Pbca)": {"search": "PET-MAD relaxed 51 starts, of which 51 kept this phase, and r²SCAN+rVV10 refined 2.", "r²SCAN+rVV10": {"a_b_c_A": [5.276, 5.052, 5.104], "volume_per_cation_site_A3": 34.01, "by_element": {"Te": {"coordination": 4.4, "bond_A": 2.066, "bader_charge_e": 2.48}, "Zr": {"coordination": 6.9, "bond_A": 2.152, "bader_charge_e": 2.69}, "O": {"coordination": 3.4, "bond_A": 2.147, "bader_charge_e": -1.34}}}, "r²SCAN": {"a_b_c_A": [5.285, 5.066, 5.119]}, "PBEsol": {"a_b_c_A": [5.262, 5.04, 5.092]}, "LDA": {"a_b_c_A": [5.224, 5.004, 5.051]}, "gap_eV": {"r²SCAN+rVV10": 3.32, "r²SCAN": 3.37, "PBEsol": 2.94, "LDA": 2.9, "HSE06": 4.21}, "last_filled_and_first_empty_levels'_shifts_from_the_polar_phase_eV": {"HSE06": [0.03, -0.2]}}, "tetragonal (P4₂/nmc)": {"search": "PET-MAD relaxed 51 starts, of which 50 kept this phase, and r²SCAN+rVV10 refined 6.", "r²SCAN+rVV10": {"a_b_c_A": [5.229, 5.104, 5.107], "volume_per_cation_site_A3": 34.08, "by_element": {"Te": {"coordination": 4.4, "bond_A": 2.057, "bader_charge_e": 2.5}, "Zr": {"coordination": 6.5, "bond_A": 2.15, "bader_charge_e": 2.69}, "O": {"coordination": 3.2, "bond_A": 2.146, "bader_charge_e": -1.34}}, "rms_shift_from_the_pure_phase_A": 0.13, "share_of_Hf_and_Zr_with_eight_bonds_of_those_that_vacancies_allow": 0.93}, "r²SCAN": {"a_b_c_A": [5.26, 5.117, 5.12]}, "PBEsol": {"a_b_c_A": [5.198, 5.089, 5.091]}, "LDA": {"a_b_c_A": [5.125, 5.048, 5.05]}, "gap_eV": {"r²SCAN+rVV10": 3.69, "r²SCAN": 3.76, "PBEsol": 3.23, "LDA": 3.14, "HSE06": 4.61}, "last_filled_and_first_empty_levels'_shifts_from_the_polar_phase_eV": {"HSE06": [-0.11, 0.06]}}, "non-polar orthorhombic (Pbcn)": {"search": "PET-MAD relaxed 27 starts, of which 0 kept this phase, and r²SCAN+rVV10 refined 2.", "not_found": "In r²SCAN+rVV10 it relaxed to a structure nearer to the tetragonal phase. It ended 0.12 Å rms from the pure tetragonal phase, with 0 atoms over 0.7 Å from its sites, and 5% of the way to the monoclinic phase. That end lies at +51.2 meV per formula unit from the polar phase."}}, "r²SCAN+rVV10_structure_of_the_polar_phase": {"cell_A": [[10.59, 0.0, 0.0], [0.0, 10.153, 0.0], [0.0, 0.0, 10.186]], "fractional_positions": {"Te": "0.0226 0.9914 0.0079; 0.2263 0.4902 0.2574", "Zr": "0.0160 0.0093 0.4990; 0.9805 0.2363 0.2481; 0.9845 0.2426 0.7528; 0.0152 0.5167 0.9965; 0.0096 0.5093 0.5033; 0.9804 0.7360 0.2495; 0.9864 0.7429 0.7467; 0.2390 0.0129 0.2508; 0.2364 0.0137 0.7487; 0.2643 0.2426 0.9950; 0.2694 0.2377 0.5015; 0.2352 0.5104 0.7491; 0.2683 0.7371 0.0037; 0.2660 0.7420 0.4975; 0.5145 0.0099 0.9987; 0.5176 0.0084 0.5006; 0.4883 0.2419 0.2510; 0.4855 0.2444 0.7509; 0.5162 0.5120 0.9972; 0.5156 0.5107 0.4995; 0.4857 0.7426 0.2506; 0.4824 0.7444 0.7487; 0.7334 0.0095 0.2474; 0.7343 0.0125 0.7493; 0.7641 0.2441 0.9991; 0.7675 0.2434 0.4996; 0.7335 0.5080 0.2499; 0.7340 0.5107 0.7490; 0.7621 0.7416 0.0009; 0.7649 0.7448 0.5003", "O": "0.1352 0.1454 0.1245; 0.1168 0.1450 0.3734; 0.1366 0.1409 0.6199; 0.1315 0.1635 0.8634; 0.0648 0.4129 0.1854; 0.1843 0.4087 0.4269; 0.0681 0.4106 0.6785; 0.1867 0.4193 0.9387; 0.1176 0.6640 0.1149; 0.1104 0.6413 0.3768; 0.1340 0.6449 0.6229; 0.1180 0.6456 0.8688; 0.0621 0.9153 0.1803; 0.1822 0.9091 0.4266; 0.0665 0.9129 0.6851; 0.1852 0.9146 0.9374; 0.3853 0.1088 0.1249; 0.3681 0.1053 0.3768; 0.3856 0.1081 0.6256; 0.3682 0.1066 0.8749; 0.3100 0.3286 0.1943; 0.4345 0.3401 0.4328; 0.3161 0.3409 0.6797; 0.4322 0.3426 0.9318; 0.3962 0.6215 0.1155; 0.3716 0.6080 0.3787; 0.3831 0.6076 0.6257; 0.3669 0.6072 0.8727; 0.3148 0.8437 0.1816; 0.4331 0.8434 0.4306; 0.3152 0.8430 0.6776; 0.4309 0.8447 0.9253; 0.6323 0.1462 0.1250; 0.6170 0.1440 0.3752; 0.6354 0.1478 0.6254; 0.6112 0.1448 0.8759; 0.5628 0.4115 0.1796; 0.6822 0.4097 0.4296; 0.5658 0.4129 0.6824; 0.6839 0.4124 0.9281; 0.6373 0.6432 0.1259; 0.6173 0.6460 0.3754; 0.6342 0.6457 0.6250; 0.6154 0.6482 0.8749; 0.5669 0.9103 0.1787; 0.6841 0.9117 0.4308; 0.5664 0.9119 0.6795; 0.6871 0.9129 0.9315; 0.8760 0.1063 0.1270; 0.8672 0.1063 0.3747; 0.8864 0.1090 0.6227; 0.8530 0.1243 0.8644; 0.8165 0.3405 0.1816; 0.9347 0.3414 0.4271; 0.8193 0.3482 0.6737; 0.9355 0.3450 0.9321; 0.8800 0.6020 0.1262; 0.8634 0.6071 0.3759; 0.8841 0.6102 0.6247; 0.8656 0.6093 0.8737; 0.8160 0.8394 0.1818; 0.9337 0.8406 0.4323; 0.8175 0.8430 0.6832; 0.9397 0.8292 0.9412"}}, "run_times": ["one phase's search with PET-MAD, and its r²SCAN+rVV10 relaxations in our DFT code, 20 runs (96 atoms): 137 to 1,941 s each on 8 vCPUs (AMD EPYC, Intel Xeon).", "tighter r²SCAN+rVV10 relaxations of the phases in our DFT code, 12 runs (96 atoms): 44 to 489 s each on 8 vCPUs (AMD EPYC, Intel Xeon).", "r²SCAN+rVV10 single points in our DFT code, with a search for lower electronic states and Bader charges (96 atoms): 2,168 s on 8 vCPUs (Intel Xeon).", "the phases, bands and saddle relaxed again in r²SCAN, in our DFT code, with steps from PET-MAD (96 atoms): 1,596 s on 8 vCPUs (Intel Xeon).", "tighter r²SCAN relaxations of the phases in our DFT code (96 atoms): 608 s on 8 vCPUs (Intel Xeon).", "r²SCAN single points in our DFT code, with a search for lower electronic states (96 atoms): 1,357 s on 8 vCPUs (Intel Xeon).", "the phases, bands and saddle relaxed again in PBEsol, in our DFT code, with steps from PET-MAD (96 atoms): 1,406 s on 8 vCPUs (Intel Xeon).", "tighter PBEsol relaxations of the phases in our DFT code (96 atoms): 212 s on 8 vCPUs (Intel Xeon).", "PBEsol single points in our DFT code, with a search for lower electronic states (96 atoms): 155 s on 8 vCPUs (Intel Xeon).", "the phases, bands and saddle relaxed again in LDA, in our DFT code, with steps from PET-MAD (96 atoms): 2,049 s on 8 vCPUs (Intel Xeon).", "tighter LDA relaxations of the phases in our DFT code (96 atoms): 133 s on 8 vCPUs (Intel Xeon).", "LDA single points in our DFT code, with a search for lower electronic states (96 atoms): 129 s on 8 vCPUs (AMD EPYC).", "HSE06 single points in our DFT code, with a search for lower electronic states (96 atoms): 2,818 s on 16 vCPUs (Intel Xeon).", "r²SCAN+rVV10 single points in our DFT code, with a search for lower electronic states, 3 runs (96 atoms): 96 to 315 s each on 16 vCPUs (AMD EPYC, Intel Xeon).", "HSE06 single points in our DFT code, with a search for lower electronic states (96 atoms): 63 s on one H100."]}